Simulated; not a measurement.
{"material": "amorphous SiO₂/largely crystalline HfO₂ with an oxide layer of 75% Ga and 25% La", "family": "dipole layers between amorphous silica and largely crystalline hafnia", "design": {"dopant": "Ga", "codopant": "La", "share": 25}, "added_cations_1e14_per_cm2": {"Ga": 5.44, "La": 1.81}, "method": "Learned potentials made this structure. NEP89 quenched the two films, and PET-MAD relaxed them, and then, with every mass set to 25 u, melted the middle of the stack at 5000 K, held it at 3200 K for 4.5 ps, cooled it to 1400 K in 9 ps and then to 100 K, and relaxed it. r²SCAN at 500 eV (PAW, Γ point, dipole correction) then relaxed it for up to 12 steps, towards 0.12 eV/Å. Atoms tagged 0 stayed where the potentials put them, and those tagged 2 moved as one body. The undoped stacks' and crystalline oxides' values were calculated beforehand in the DFT code, with the same PAW files. A threshold shift is the vacuum step of a blank, which is the same stack with a layer of HfO₂, less this stack's.", "check_against_measurements": "This method missed its check: for six elements, differences between mean shifts were 0.32 V off, where 0.25 was allowed and predicting no change gives 0.44. That supports a large change's direction, and not its size. The other quantities are unchecked. No measured shift was compared for Ga.", "limits": "There is no silicon channel, gate metal or fixed charge, and the layer was put at the interface by hand. The potentials have no explicit long-range electrostatics. PET-MAD's energies favour large dipoles more than r²SCAN's do, so it probably exaggerates differences between layers. The slab's free faces can set its gap. The melt's height is fixed by an assumed volume for each oxide, which the added thickness mostly repeats.", "note": "This is one small glass. Its step scatters from glass to glass by 0.6 to 1.2 V, depending on the layer, so only the mean of many is a prediction. A state's shares are as the DFT code divides it among the atoms, and another division would give other shares.", "zero_of_the_shifts": "The blank only adds HfO₂ to HfO₂, which should shift nothing, yet its vacuum step lies 0.26 ± 0.05 V from that of the stack with no layer, for an unknown cause. So the zero of these shifts is unsure by about that much, and those from the blank were mostly more negative than the measured ones. This layer's mean shift is negative from the blank and positive from the stack with no layer, so the calculation doesn't show which way it moves a threshold.", "threshold_shift_of_all_cells_V": {"mean": -0.151, "standard_error": 0.07, "cells": 128, "mean_from_the_stack_with_no_layer": 0.114}, "r2SCAN": {"vacuum_step_hafnia_less_silica_eV": 1.512, "slab_gap_eV": 3.351, "highest_filled_state_shares": {"Si": 0.0, "O": 0.96, "Hf": 0.04, "Ga": 0.0, "La": 0.0}, "lowest_empty_state_shares": {"Si": 0.2, "O": 0.64, "Hf": 0.01, "Ga": 0.12, "La": 0.02}, "threshold_shift_V": -1.909, "largest_force_left_eV_per_angstrom": 0.093, "dopants": {"Ga": {"effective_coordination_number": 3.87, "oxygen_bond_angstrom": 1.856, "share_of_its_oxygens_on_Si": 0.65, "share_of_its_oxygens_on_Hf": 0.43}, "La": {"effective_coordination_number": 4.64, "oxygen_bond_angstrom": 2.367, "share_of_its_oxygens_on_Si": 0.7, "share_of_its_oxygens_on_Hf": 0.6}}, "Si_O_Si_bridges": 39, "oxygens_on_one_Si": 18, "O_O_bonds": 0}, "structure_from_the_learned_potentials": {"cell_angstrom": [10.5, 10.5, 30.0], "elements": "Si O O Si Si Si Si O O Si Si O Si O O O O O O Si O O Si O O O O Si O Si O Si O O O O O O Si O O O Si O Si O Si Si O Si O Si Si O O Si O O O O O O O Si O Si O O O O O O O O O O Hf O O O O O O Hf Hf O Hf Hf Hf Hf O Hf O O Hf Hf Hf O O O O O O Hf Hf O O O O O O O Hf O O Hf O O O O O Hf O Hf O O O O O O O Hf O Hf O Hf Hf O O O Hf O Hf Hf O O O O O Ga La O Ga Ga O La Ga O Ga O O O Ga O", "tags": "11100111110010101000110110011010100010101011100001110010100110110111010111121121121111111211121121112122112111212211122121112212122112112111221111111111111111111111", "positions_angstrom": [[7.47, 7.816, 16.253], [4.951, 5.16, 10.487], [3.659, 9.505, 13.102], [3.596, 3.694, 6.738], [5.059, 10.08, 8.558], [7.651, 4.152, 12.379], [3.624, 5.797, 14.532], [7.402, 9.059, 11.044], [1.167, 7.103, 17.71], [0.657, 6.438, 10.816], [6.963, 6.134, 8.326], [6.933, 4.547, 8.616], [8.702, 10.082, 11.09], [4.485, 0.013, 5.348], [4.352, 5.502, 13.099], [4.47, 0.942, 7.862], [2.848, 1.568, 13.148], [0.477, 1.61, 8.005], [4.698, 9.013, 7.411], [1.615, 8.083, 7.197], [5.498, 0.736, 16.717], [10.331, 6.058, 9.45], [4.222, 6.594, 6.691], [10.218, 5.93, 12.054], [8.214, 3.779, 10.851], [10.227, 4.294, 7.348], [6.672, 10.283, 8.725], [2.912, 8.911, 14.441], [5.127, 0.972, 14.076], [5.058, 1.201, 6.345], [6.885, 5.605, 12.23], [3.952, 9.093, 5.947], [9.495, 9.384, 12.352], [4.401, 7.62, 5.411], [2.312, 8.982, 5.988], [0.42, 6.954, 7.125], [0.303, 1.619, 13.934], [8.428, 6.353, 7.623], [4.554, 3.734, 9.817], [5.656, 6.439, 7.434], [1.083, 7.966, 10.983], [4.059, 3.789, 8.286], [4.102, 0.552, 12.903], [3.381, 3.158, 10.751], [7.397, 3.331, 9.534], [4.502, 2.638, 5.894], [7.608, 0.792, 7.826], [0.862, 3.185, 7.822], [8.03, 2.126, 8.697], [6.096, 8.279, 10.486], [10.06, 0.632, 16.205], [1.926, 3.873, 10.755], [9.959, 5.845, 7.864], [2.048, 3.235, 6.722], [9.649, 10.321, 9.774], [10.395, 0.1, 8.259], [6.804, 7.139, 9.567], [1.39, 3.783, 9.249], [3.802, 5.15, 6.09], [4.867, 9.166, 9.882], [1.356, 9.05, 14.013], [8.996, 0.065, 7.397], [1.073, 3.19, 11.981], [5.303, 5.91, 11.892], [0.916, 9.347, 7.998], [1.296, 1.657, 12.672], [5.904, 2.746, 10.025], [5.355, 7.508, 11.706], [6.688, 1.162, 6.51], [1.979, 5.468, 11.004], [2.917, 7.122, 7.606], [6.555, 3.06, 12.764], [3.651, 10.097, 20.777], [1.15, 0.566, 20.487], [9.093, 9.894, 19.87], [6.749, 0.238, 24.652], [10.459, 3.908, 18.589], [7.056, 4.271, 17.383], [8.678, 6.015, 23.012], [1.092, 8.216, 20.261], [3.314, 0.758, 18.249], [9.943, 3.974, 22.27], [6.414, 1.831, 19.727], [8.432, 4.334, 15.891], [0.886, 5.809, 16.231], [9.502, 2.402, 19.704], [2.368, 9.882, 19.254], [5.207, 7.581, 19.949], [0.202, 2.303, 21.342], [5.276, 5.815, 23.521], [9.173, 7.474, 20.798], [5.558, 2.24, 21.628], [0.175, 5.762, 19.668], [3.589, 9.406, 23.48], [7.053, 10.362, 19.797], [10.319, 5.94, 21.735], [7.615, 7.593, 22.306], [3.904, 2.468, 20.433], [0.479, 9.571, 18.193], [1.631, 4.253, 17.385], [6.661, 4.816, 24.496], [7.462, 2.486, 15.614], [0.381, 7.516, 22.776], [5.509, 9.857, 23.461], [2.251, 6.641, 19.486], [6.779, 8.554, 20.755], [7.422, 2.681, 22.562], [6.06, 6.291, 21.678], [7.838, 0.624, 17.957], [5.651, 9.36, 18.799], [2.001, 2.478, 22.396], [2.736, 2.213, 15.976], [2.753, 0.55, 22.224], [6.074, 7.885, 23.632], [1.01, 1.944, 18.003], [9.966, 7.874, 18.8], [3.276, 4.948, 19.577], [6.394, 0.27, 21.844], [4.634, 4.102, 22.498], [2.117, 5.157, 14.464], [3.522, 6.546, 24.024], [2.943, 4.043, 21.424], [3.419, 8.133, 18.685], [9.845, 0.752, 18.301], [8.557, 9.272, 22.923], [9.901, 0.806, 22.367], [1.119, 0.478, 11.603], [8.913, 2.402, 24.601], [7.64, 6.322, 15.527], [1.849, 5.641, 21.989], [4.469, 1.292, 23.048], [2.962, 2.717, 18.499], [8.072, 8.842, 15.081], [8.191, 0.93, 23.482], [1.418, 3.378, 20.025], [10.238, 9.318, 21.662], [8.315, 4.057, 23.697], [9.688, 5.408, 17.234], [3.536, 7.307, 21.11], [9.428, 2.924, 17.142], [2.472, 7.673, 22.779], [1.467, 9.605, 22.528], [6.612, 2.241, 17.568], [0.752, 2.262, 15.942], [3.329, 7.386, 14.715], [10.346, 6.522, 14.646], [4.757, 3.256, 17.722], [8.688, 4.43, 13.57], [3.458, 9.759, 15.766], [4.938, 9.448, 17.107], [8.561, 7.255, 13.443], [4.468, 5.279, 15.772], [0.89, 9.275, 12.246], [5.332, 5.031, 17.362], [8.377, 7.963, 17.603], [8.441, 0.634, 14.655], [6.343, 1.632, 11.71], [5.9, 8.14, 16.327], [0.312, 4.974, 13.558], [4.851, 0.716, 11.491], [0.01, 3.997, 15.136], [5.558, 6.286, 18.604], [4.099, 1.138, 15.614], [8.034, 0.954, 11.681]]}, "structure_after_r2SCAN": {"cell_angstrom": [10.5, 10.5, 30.0], "elements": "Si O O Si Si Si Si O O Si Si O Si O O O O O O Si O O Si O O O O Si O Si O Si O O O O O O Si O O O Si O Si O Si Si O Si O Si Si O O Si O O O O O O O Si O Si O O O O O O O O O O Hf O O O O O O Hf Hf O Hf Hf Hf Hf O Hf O O Hf Hf Hf O O O O O O Hf Hf O O O O O O O Hf O O Hf O O O O O Hf O Hf O O O O O O O Hf O Hf O Hf Hf O O O Hf O Hf Hf O O O O O Ga La O Ga Ga O La Ga O Ga O O O Ga O", "tags": "11100111110010101000110110011010100010101011100001110010100110110111010111121121121111111211121121112122112111212211122121112212122112112111221111111111111111111111", "positions_angstrom": [[7.404, 7.718, 16.211], [4.944, 5.165, 10.454], [3.654, 9.47, 12.972], [3.596, 3.694, 6.738], [5.059, 10.08, 8.558], [7.64, 4.144, 12.354], [3.621, 5.733, 14.481], [7.376, 9.06, 11.04], [1.156, 6.976, 17.665], [0.679, 6.41, 10.798], [6.963, 6.134, 8.326], [6.933, 4.547, 8.616], [8.684, 10.074, 11.085], [4.485, 0.013, 5.348], [4.392, 5.397, 13.073], [4.47, 0.942, 7.862], [2.84, 1.533, 13.052], [0.477, 1.61, 8.005], [4.698, 9.013, 7.411], [1.615, 8.083, 7.197], [5.51, 0.641, 16.619], [10.333, 6.039, 9.44], [4.222, 6.594, 6.691], [10.255, 5.884, 12.029], [8.222, 3.758, 10.841], [10.227, 4.294, 7.348], [6.672, 10.283, 8.725], [2.942, 8.847, 14.321], [5.139, 0.927, 13.951], [5.058, 1.201, 6.345], [6.897, 5.603, 12.166], [3.952, 9.093, 5.947], [9.49, 9.353, 12.318], [4.401, 7.62, 5.411], [2.312, 8.982, 5.988], [0.42, 6.954, 7.125], [0.292, 1.541, 13.867], [8.428, 6.353, 7.623], [4.559, 3.728, 9.818], [5.656, 6.439, 7.434], [1.076, 7.946, 10.921], [4.059, 3.789, 8.286], [4.083, 0.518, 12.796], [3.387, 3.141, 10.739], [7.385, 3.324, 9.536], [4.502, 2.638, 5.894], [7.608, 0.792, 7.826], [0.862, 3.185, 7.822], [8.03, 2.126, 8.697], [6.078, 8.269, 10.491], [10.04, 0.542, 16.143], [1.938, 3.86, 10.752], [9.959, 5.845, 7.864], [2.048, 3.235, 6.722], [9.628, 10.317, 9.76], [10.395, 0.1, 8.259], [6.803, 7.144, 9.558], [1.39, 3.783, 9.249], [3.802, 5.15, 6.09], [4.852, 9.145, 9.862], [1.378, 8.977, 13.924], [8.996, 0.065, 7.397], [1.065, 3.154, 11.939], [5.304, 5.887, 11.873], [0.916, 9.347, 7.998], [1.28, 1.616, 12.613], [5.898, 2.747, 10.01], [5.335, 7.488, 11.698], [6.688, 1.162, 6.51], [2.013, 5.458, 10.968], [2.917, 7.122, 7.606], [6.508, 3.091, 12.729], [3.593, 9.968, 20.695], [1.106, 0.453, 20.389], [9.068, 9.764, 19.805], [6.696, 0.104, 24.576], [10.428, 3.794, 18.542], [7.02, 4.168, 17.342], [8.626, 5.881, 22.936], [1.044, 8.1, 20.178], [3.285, 0.607, 18.145], [9.89, 3.84, 22.195], [6.373, 1.714, 19.653], [8.399, 4.251, 15.852], [0.874, 5.695, 16.208], [9.463, 2.287, 19.631], [2.316, 9.744, 19.177], [5.172, 7.469, 19.89], [0.154, 2.17, 21.282], [5.224, 5.681, 23.446], [9.126, 7.336, 20.725], [5.509, 2.113, 21.567], [0.144, 5.634, 19.607], [3.537, 9.272, 23.404], [7.028, 10.239, 19.735], [10.263, 5.804, 21.676], [7.563, 7.459, 22.23], [3.852, 2.33, 20.363], [0.436, 9.429, 18.102], [1.587, 4.103, 17.303], [6.609, 4.682, 24.42], [7.448, 2.413, 15.548], [0.329, 7.382, 22.7], [5.456, 9.723, 23.386], [2.214, 6.516, 19.444], [6.753, 8.433, 20.673], [7.37, 2.547, 22.486], [6.003, 6.172, 21.591], [7.821, 0.519, 17.889], [5.606, 9.275, 18.742], [1.948, 2.344, 22.321], [2.714, 2.099, 15.846], [2.701, 0.416, 22.149], [6.022, 7.752, 23.556], [0.986, 1.81, 17.931], [9.92, 7.736, 18.739], [3.24, 4.825, 19.507], [6.342, 0.136, 21.769], [4.582, 3.968, 22.423], [2.108, 5.123, 14.383], [3.47, 6.412, 23.948], [2.889, 3.911, 21.359], [3.387, 8.005, 18.619], [9.831, 0.62, 18.246], [8.505, 9.138, 22.847], [9.849, 0.672, 22.291], [1.107, 0.45, 11.523], [8.861, 2.268, 24.526], [7.6, 6.236, 15.477], [1.797, 5.507, 21.914], [4.417, 1.158, 22.972], [2.928, 2.566, 18.456], [8.017, 8.742, 15.036], [8.139, 0.797, 23.407], [1.385, 3.24, 19.952], [10.184, 9.181, 21.606], [8.263, 3.924, 23.621], [9.664, 5.317, 17.183], [3.489, 7.192, 21.041], [9.414, 2.837, 17.069], [2.42, 7.54, 22.704], [1.415, 9.471, 22.452], [6.587, 2.138, 17.541], [0.738, 2.176, 15.884], [3.398, 7.336, 14.552], [10.337, 6.463, 14.63], [4.711, 3.129, 17.646], [8.671, 4.425, 13.537], [3.479, 9.693, 15.636], [4.888, 9.374, 17.065], [8.572, 7.189, 13.426], [4.387, 5.23, 15.773], [0.886, 9.254, 12.183], [5.282, 4.914, 17.343], [8.321, 7.868, 17.548], [8.387, 0.534, 14.671], [6.318, 1.605, 11.775], [5.842, 8.06, 16.272], [0.317, 4.944, 13.544], [4.838, 0.718, 11.386], [-0.0, 3.916, 15.071], [5.573, 6.192, 18.546], [4.114, 1.066, 15.527], [8.014, 0.943, 11.674]]}, "run_times": ["melt and quench of 2 cells with the learned potential PET-MAD, 64 runs (164 atoms): 2,254 to 5,695 s each on 4 vCPUs (AMD EPYC, Intel Xeon).", "r²SCAN relaxation, 128 runs (164 atoms): 129 to 1,368 s each on 16 vCPUs (AMD EPYC, Intel Xeon).", "HSE06 single point, 4 runs (164 atoms): 398 to 776 s each on 16 vCPUs (AMD EPYC)."]}